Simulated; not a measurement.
{"formula": "YbAuIn2", "space_group": "Cmcm", "property": "relaxed structure and formation energy", "method": {"name": "r²SCAN", "program": "our DFT code", "known_error": "On alloys and other crystals with few anions or none in our tests, it missed measured formation enthalpies by 0.05 eV per atom and volumes by 1.5% on average."}, "notes": ["A learned potential took the relaxation's first steps, and DFT finished it. No distortion of lower symmetry was looked for, except any that an order of spins or orbitals brings, so the crystal may be unstable against one.", "The hull is built from a list of measured and predicted phases of these elements, in the same method. Most of those were relaxed by a learned potential and then loosely by DFT, which in a few left the potential's cell as it was.", "In our tests the cohesive energies of 22 transition metals missed by 0.4 eV per atom on average, and a compound carries its elements' errors in proportion.", "The states at the Fermi level are averaged over about 0.1 eV.", "The formation energy is relative to fcc Yb, fcc Au and tetragonal In.", "Our list of phases has no other structure of this formula, so none was compared.", "r²SCAN binds trivalent Yb too weakly, by about 0.6 eV for each Yb atom beyond its usual error, and divalent YbCl₂ by 0.4, in our tests against measurement. It also puts Yb's filled 4f levels too high, which narrows the gap of a compound of divalent Yb or closes it."], "values": {"formation_energy_eV_per_atom": -0.634, "energy_above_hull_meV_per_atom": 0, "cohesive_energy_eV_per_atom": 3.2, "band_gap_eV": 0.0, "states_at_fermi_level_per_eV_per_atom": 0.51, "unenhanced_sommerfeld_coefficient_mJ_per_K2_per_mol_of_atoms": 1.2, "density_g_per_cm3": 10.74, "volume_Å3_per_atom": 23.18, "magnetic_order": "none", "formation_energy_with_spin_orbit_eV_per_atom": -0.649, "band_gap_with_spin_orbit_eV": 0.0, "states_at_fermi_level_with_spin_orbit_per_eV_per_atom": null, "dimensions_of_bonding": 3, "is_polar": false, "nearest_neighbours_Å": {"Au–In": 2.82, "Yb–Au": 3.09}, "neighbours": {"Yb": "3 Au (1 at 3.09 and 2 at 3.23 Å) and 10 In (4 at 3.27, 2 at 3.47 and 4 at 3.55 Å)", "Au": "6 In (2 at 2.82 and 4 at 2.86 Å) and 3 Yb (1 at 3.09 and 2 at 3.23 Å)", "In": "3 Au (1 at 2.82 and 2 at 2.86 Å), 4 In (1 at 2.97, 1 at 3.02 and 2 at 3.47 Å) and 5 Yb (2 at 3.27, 1 at 3.47 and 2 at 3.55 Å)"}, "lowest_mixture_of_other_formulas": [{"formula": "Yb2Au3In5", "space_group": "Cmc2_1", "share_of_atoms": 0.5, "formation_energy_eV_per_atom": -0.59, "structure_is_from": "the Materials Project"}, {"formula": "YbAuIn", "space_group": "P-62m", "share_of_atoms": 0.3, "formation_energy_eV_per_atom": -0.799, "structure_is_from": "the Materials Project"}, {"formula": "YbIn3", "space_group": "Pm-3m", "share_of_atoms": 0.2, "formation_energy_eV_per_atom": -0.484, "structure_is_from": "the Materials Project"}], "energy_above_that_mixture_meV_per_atom": -3}, "measured": ["Measured at an unlisted temperature: a = 4.559 Å, b = 10.764 Å and c = 7.552 Å (Galadzhun et al., European Journal of Inorganic Chemistry, 1999; COD 4027821). The relaxed volume is 0.1% larger. In the measured cell, the relaxed fractional coordinates put every atom within 0.02 Å of its measured place.", "Measured: volume 23.16 Å³/atom (diffraction)."], "structure": {"cell": {"a": 4.557, "b": 10.771, "c": 7.557}, "sites": [["Yb", "4c", 0, 0.0762, 0.25], ["Au", "4c", 0, 0.7893, 0.25], ["In", "8f", 0, 0.3664, 0.0499]], "relaxed_in": "r²SCAN", "before_relaxation": {"source": "a measured one from the Crystallography Open Database", "space_group": "Cmcm", "cell": {"a": 4.559, "b": 10.764, "c": 7.552}, "sites": [["Yb", "4c", 0, 0.0756, 0.25], ["Au", "4c", 0, 0.789, 0.25], ["In", "8f", 0, 0.3648, 0.0509]]}}, "notes_on_the_results": {"notes": ["The values with spin–orbit coupling rest on a further run, with no atom moved. All the others leave it out. In our tests on six compounds, our DFT code and VASP differed by 0.01 eV per atom on average in the coupling's effect on the formation energy. The states vary steeply with energy near the Fermi level, so their average can be far from the density at that level itself.", "The relaxed crystal is itself among the listed phases, one from the Materials Project, and the Materials Project or the COD lists a sample in its space group.", "No lower state came from starting with parallel or opposed spins."]}, "run_times": {"relaxation_and_ground_state": ["Our DFT code, r²SCAN single point, 7 runs (8 atoms): from 16 s (192 k-points, light settings) to 3.6 min (192 k-points, spin-polarised, light settings) on 4 vCPUs (AMD EPYC), summing to 9.6 min.", "Our DFT code, r²SCAN single point, 4 runs (16 atoms, 96 k-points, spin-polarised, light settings): 41 s to 1.7 min each on 16 vCPUs (AMD EPYC), summing to 4.9 min.", "Our DFT code, r²SCAN relaxation, 2 runs (8 atoms): 34 s (540 k-points, 3 steps) and 40 s (240 k-points, 6 steps) on 16 vCPUs (AMD EPYC).", "Our DFT code, r²SCAN single point with band energies (8 atoms, 240 k-points, bands at 217 k-points): 20 s on 16 vCPUs (AMD EPYC).", "Our DFT code, r²SCAN single point with density of states (8 atoms, 108 k-points, 864-point k-mesh for the density of states): 38 s on 4 vCPUs (AMD EPYC).", "Our DFT code, r²SCAN+SOC single point with density of states (8 atoms, 108 k-points, 864-point k-mesh for the density of states): 1.9 min on 16 vCPUs (AMD EPYC).", "Together these used 2.9 vCPU-hours."]}}